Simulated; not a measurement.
{"subject": "A step of wet etching: the Si–N bond of Si(NH₂)₃–NHSi(OH)₃, attacked in water by HF₂⁻, with 3 further water molecules", "context": "The cluster is a free molecule that stands for one site of silicon nitride, with no lattice to hold it. The etchant is met in buffered and dilute HF. Clusters and etchants are crossed systematically, so this needn't be a workable etch, and one step's rate isn't a film's etch rate.", "cluster_smiles": "N[Si:1](N)(N)[NH:2][Si](O)(O)O", "etchant_smiles": "[F-:3].F", "numbered_atoms": "1 is the centre, 2 leaves it, and 3 or an atom like it attacks. Protons on N, O, S and halogens are free to move, so the names are of the starting forms.", "total_charge": -1, "method": {"search": "A learned potential (OrbMol-v2), with a correction for the solvent that we fitted to DFT, searched at random for the complexes, intermediates and saddles, with protons passing directly or by way of the other molecules. It kept only paths on which the named etchant breaks the named bond, though a water may bind the centre too, and which leave the cluster's other bonds whole. So an attack by another of the molecules, on another bond or on a capping group may be faster. Most of that search ran on a quicker network that we taught to copy the potential, which then refined the lowest. All structures are closed shells, so no path by way of radicals, or of the solid's own electrons and holes, was searched.", "structures_and_vibrations": "B3LYP-D4 in PySCF, in a C-PCM continuum of water with SMD's radii (but at least 2 Å for metals), then converged the lowest candidates, followed each saddle downhill to both its ends by relaxations in short steps, and gave the vibrations, by differences of its forces. Its basis is def2-SVP on H to F, and def2-TZVP on heavier atoms without the main groups' f functions, with diffuse functions on N, chalcogens and halogens. Every structure, vibration and energy here is from DFT or beyond. ", "energies": "Final energies are single points by PySCF, in the def2-TZVPD basis with density fitting, in SMD's continuum of water at 25 °C, with SMD18's radii for Br and I and at least 2 Å for each metal. Elements past Kr have def2's scalar-relativistic core potentials, and there is no other relativity, no spin–orbit coupling and no counterpoise correction. The second continuum is C-PCM, with 1.2 times the van der Waals radii (1.32 Å for H, and at least 2.4 Å for metals) and no surface tensions. The values in a vacuum are on the same structures. There most ions with two or more negative charges don't bind their last electrons, which only the basis holds in. CCSD(T) is a composite estimate of its basis limit in a vacuum, with ωB97M-V's solvation energy added: Hartree–Fock in quadruple zeta, MP2's correlation extrapolated from triple and quadruple zeta (both by PySCF), and Psi4's DLPNO-CCSD(T) less its local MP2 in triple zeta, with its normal cut-offs, but for a tight one on pairs and looser ones on triples. The bases are jun-cc-pV(n+d)Z for H, B to F and Al to Cl, cc-pwCVnZ for the d block, and aug-cc-pwCVnZ less its highest diffuse shell for the heavier p block, with core potentials from Cu on. The d block's outer cores and the heavier p block's d shells are correlated, and other cores are frozen. On 14 small reactions of ours, the local approximation was 0.014 eV (0.6% of their mean size) from canonical CCSD(T) on average, and at most 0.04 eV (3%), and bound every complex a little too weakly.", "charges_and_bond_orders": "Charges, Wiberg's bond orders (both in intrinsic atomic orbitals) and frontier levels are ωB97M-V's in SMD. Atoms are numbered by their lines in that point's own structure, and angles are in degrees.", "free_energies": "A free energy adds to each method's energy the zero-point and thermal terms of a rigid rotor and harmonic oscillator, with Grimme's free-rotor entropy for soft modes, at 1 mol/L. Each state is the lowest arrangement that was found for it, with no symmetry number or entropy of conformers, so values are for one bond. Changes of conformer and of hydrogen bonds, the moves of protons away from an intermediate's centre or within the reactants' and products' complexes, and a metal's uptake of water are all taken to be fast.", "barriers_and_rates": "The barrier is the largest rise in free energy along the path, from the separate reactants, their complex, or any intermediate that is reached before that rise's top. B3LYP-D4, with estimated thermal terms, judges which minima off the path are so reached. But where such a minimum seemed deep enough to raise the barrier, and its way in lay within about 30 kJ/mol of that top, ωB97M-V at 25 °C settles it for all methods. Every method's barrier is along the path that is lowest by ωB97M-V, which needn't be its own lowest. Rates are Eyring's, with no tunnelling or recrossing. The continuum is that of pure water at 25 °C at every temperature, which is a rough stand-in for a hot or concentrated bath, and its own entropy is counted in the energy. Bringing molecules together costs a gas's entropy here, so a barrier from the separate reactants probably grows too fast with temperature, by roughly 15 kJ/mol in 100 K, and these rates give no reliable activation energy."}, "known_errors": "These calculations missed their check against measurements, in every method. On 31 measured rates of molecules in water, ωB97M-V's barriers are 13 kJ/mol (17%) off on average, which is over a hundredfold in rate. It orders 49 of 53 clearly different pairs of molecules' rates rightly, but its differences are about as far off as the measured ones are large. Against 19 etch rates of Si, Ge and their compounds, each taken as one site's barrier, it's 27 kJ/mol (30%) off, and orders only 16 of 21 clear pairs rightly, so it doesn't predict selectivities. Its 22 activation energies are 30 kJ/mol (51%) too low on average. No molecule tested an oxidation, fluoride's attack on Si, or any bond of Si or Ge but Si–O, and nothing tested HfO₂, ZrO₂, a low-k film or any III–V compound but AlN. For Si–N bonds, ωB97M-V's barriers are 38 kJ/mol (40%) too low on average against six etch rates of silicon nitride, and they wrongly make it faster than silica in dilute HF. In our own tests, three new searches in place of the one, with an earlier and less thorough way of following them up, moved 102 barriers by 4 kJ/mol (6%) on average, 13 of them by over 10, and by at most 26. Converging and vibrating the structures again in a triple-zeta basis on every atom moved 21 smaller cases' barriers by 1.2 kJ/mol (1.4%) on average, and by at most 4. The forces leave out the grid's response. Adding it, on a finer grid, moved 34 structures' free energies by 0.3 kJ/mol on average (0.4% of a typical barrier), and by at most 3.", "separate_reactants": {"about": "The zero of every level is the cluster alone at 1 mol/L, and the etchant together with its waters at 1 mol/L, each in the continuum. The etchant's waters are arranged as in a further search, for forms with fewer hydrogen bonds, whose softer vibrations lower the free energy. ", "cluster": {"centre": "Si2", "centre's_charge": 1.75, "centre's_neighbours": [{"atoms": "Si2–N5", "group": "NH(Si), which leaves", "length_ang": 1.739, "bond_order": 0.74, "charge": -1.22, "hydrogen_bonds_accepted": 0}, {"atoms": "Si2–N1", "group": "NH₂", "length_ang": 1.746, "bond_order": 0.73, "charge": -1.02, "hydrogen_bonds_accepted": 1, "angle_from_the_leaving_atom": 103}, {"atoms": "Si2–N3", "group": "NH₂", "length_ang": 1.714, "bond_order": 0.82, "charge": -1.06, "hydrogen_bonds_accepted": 0, "angle_from_the_leaving_atom": 120}, {"atoms": "Si2–N4", "group": "NH₂", "length_ang": 1.711, "bond_order": 0.84, "charge": -1.05, "hydrogen_bonds_accepted": 0, "angle_from_the_leaving_atom": 105}], "highest_filled_eV": -9.417, "lowest_empty_eV": 0.609}, "etchant_with_its_waters": {"molecules": "HF₂⁻ + 3 H₂O", "highest_filled_eV": -11.33, "imaginary_modes_counted_as_real_per_cm": ["52i"]}}, "mechanism": "associative: the centre takes a new group, and the bond breaks afterwards", "lowest_path_found": [{"point": "the reactants' complex", "molecules": "Si₂H₁₁N₄O₃⁺ + 2 F⁻ + 3 H₂O", "free_energy_at_25_C_kJ_per_mol": {"ωB97M-V": 7.2, "PBE0-D3(BJ)": 2.1, "r²SCAN-D4": -7.6, "LC-ωPBE-D3(BJ)": 8.3, "ωB97M-V in C-PCM": 15.2}, "energy_without_thermal_terms_by_ωB97M-V_kJ_per_mol": -87.4, "centre": "Si2", "centre's_charge": 1.78, "centre's_neighbours": [{"atoms": "Si2–N5", "group": "NH(Si), which leaves", "length_ang": 1.703, "bond_order": 0.82, "charge": -1.21, "hydrogen_bonds_accepted": 0}, {"atoms": "Si2–N1", "group": "NH₂", "length_ang": 1.696, "bond_order": 0.86, "charge": -1.05, "hydrogen_bonds_accepted": 0, "angle_from_the_leaving_atom": 111}, {"atoms": "Si2–N3", "group": "NH₂", "length_ang": 1.711, "bond_order": 0.84, "charge": -1.02, "hydrogen_bonds_accepted": 1, "angle_from_the_leaving_atom": 111}, {"atoms": "Si2–N4", "group": "NH₃", "length_ang": 1.836, "bond_order": 0.54, "charge": -0.82, "hydrogen_bonds_accepted": 0, "angle_from_the_leaving_atom": 106}]}, {"point": "saddle 1", "what": "Between the two ends of its descents, Si2–F10 forms.", "unstable_mode_per_cm": "144i", "that_mode_mostly_changes": ["Si2–F10"], "free_energy_at_25_C_kJ_per_mol": {"ωB97M-V": 29.7, "PBE0-D3(BJ)": 28.6, "r²SCAN-D4": 17.7, "LC-ωPBE-D3(BJ)": 31.4, "ωB97M-V in C-PCM": 39.1}, "energy_without_thermal_terms_by_ωB97M-V_kJ_per_mol": -59.5, "centre": "Si2", "centre's_charge": 1.76, "centre's_neighbours": [{"atoms": "Si2–N5", "group": "NH(Si), which leaves", "length_ang": 1.714, "bond_order": 0.8, "charge": -1.2, "hydrogen_bonds_accepted": 0}, {"atoms": "Si2–N1", "group": "NH₂", "length_ang": 1.757, "bond_order": 0.73, "charge": -1.01, "hydrogen_bonds_accepted": 1, "angle_from_the_leaving_atom": 102}, {"atoms": "Si2–N3", "group": "NH₂", "length_ang": 1.691, "bond_order": 0.89, "charge": -1.03, "hydrogen_bonds_accepted": 0, "angle_from_the_leaving_atom": 123}, {"atoms": "Si2–N4", "group": "NH₃", "length_ang": 1.847, "bond_order": 0.54, "charge": -0.79, "hydrogen_bonds_accepted": 0, "angle_from_the_leaving_atom": 111}, {"atoms": "Si2–F10", "group": "F", "length_ang": 2.381, "bond_order": 0.15, "charge": -0.7, "hydrogen_bonds_accepted": 2, "angle_from_the_leaving_atom": 80}]}, {"point": "intermediate 1", "what": "an adduct", "molecules": "Si₂H₁₁N₄O₃F + F⁻ + 3 H₂O", "free_energy_at_25_C_kJ_per_mol": {"ωB97M-V": -16.5, "PBE0-D3(BJ)": -17.8, "r²SCAN-D4": -28.7, "LC-ωPBE-D3(BJ)": -13.2, "ωB97M-V in C-PCM": -15.4}, "energy_without_thermal_terms_by_ωB97M-V_kJ_per_mol": -109.9, "centre": "Si2", "centre's_charge": 1.77, "centre's_neighbours": [{"atoms": "Si2–N5", "group": "NH(Si), which leaves", "length_ang": 1.748, "bond_order": 0.74, "charge": -1.21, "hydrogen_bonds_accepted": 0}, {"atoms": "Si2–N1", "group": "NH₃", "length_ang": 2.003, "bond_order": 0.42, "charge": -0.78, "hydrogen_bonds_accepted": 0, "angle_from_the_leaving_atom": 92}, {"atoms": "Si2–N3", "group": "NH₂", "length_ang": 1.759, "bond_order": 0.73, "charge": -1.0, "hydrogen_bonds_accepted": 1, "angle_from_the_leaving_atom": 120}, {"atoms": "Si2–N4", "group": "NH₂", "length_ang": 1.754, "bond_order": 0.74, "charge": -1.01, "hydrogen_bonds_accepted": 1, "angle_from_the_leaving_atom": 119}, {"atoms": "Si2–F10", "group": "F", "length_ang": 1.731, "bond_order": 0.47, "charge": -0.67, "hydrogen_bonds_accepted": 0, "angle_from_the_leaving_atom": 91}]}, {"point": "saddle 2", "what": "Between the two ends of its descents, H25 moves from F11 to O14 and H30 moves from O14 to N5.", "unstable_mode_per_cm": "551i", "that_mode_mostly_changes": ["N5–H30", "O14–H25", "F11–H25", "O14–H30"], "free_energy_at_25_C_kJ_per_mol": {"ωB97M-V": 31.6, "PBE0-D3(BJ)": 23.0, "r²SCAN-D4": 7.8, "LC-ωPBE-D3(BJ)": 32.9, "ωB97M-V in C-PCM": 35.4}, "energy_without_thermal_terms_by_ωB97M-V_kJ_per_mol": -59.3, "centre": "Si2", "centre's_charge": 1.76, "centre's_neighbours": [{"atoms": "Si2–N5", "group": "NH(Si), which leaves", "length_ang": 1.803, "bond_order": 0.63, "charge": -1.14, "hydrogen_bonds_accepted": 1}, {"atoms": "Si2–N1", "group": "NH₃", "length_ang": 1.994, "bond_order": 0.42, "charge": -0.78, "hydrogen_bonds_accepted": 0, "angle_from_the_leaving_atom": 88}, {"atoms": "Si2–N3", "group": "NH₂", "length_ang": 1.746, "bond_order": 0.76, "charge": -1.03, "hydrogen_bonds_accepted": 1, "angle_from_the_leaving_atom": 112}, {"atoms": "Si2–N4", "group": "NH₂", "length_ang": 1.721, "bond_order": 0.83, "charge": -1.04, "hydrogen_bonds_accepted": 0, "angle_from_the_leaving_atom": 119}, {"atoms": "Si2–F10", "group": "F", "length_ang": 1.726, "bond_order": 0.48, "charge": -0.66, "hydrogen_bonds_accepted": 0, "angle_from_the_leaving_atom": 92}], "other_changing_bonds": [{"atoms": "N5–H30", "length_ang": 1.442, "bond_order": 0.3}, {"atoms": "F11–H25", "length_ang": 1.129, "bond_order": 0.42}, {"atoms": "O14–H25", "length_ang": 1.221, "bond_order": 0.41}, {"atoms": "O14–H30", "length_ang": 1.114, "bond_order": 0.54}]}, {"point": "intermediate 2", "what": "an adduct", "molecules": "Si₂H₁₁N₄O₃F + F⁻ + 3 H₂O", "free_energy_at_25_C_kJ_per_mol": {"ωB97M-V": -7.6, "PBE0-D3(BJ)": -10.5, "r²SCAN-D4": -23.4, "LC-ωPBE-D3(BJ)": -6.0, "ωB97M-V in C-PCM": 6.0}, "energy_without_thermal_terms_by_ωB97M-V_kJ_per_mol": -117.3, "centre": "Si2", "centre's_charge": 1.78, "centre's_neighbours": [{"atoms": "Si2–N5", "group": "NH₂(Si), which leaves", "length_ang": 1.863, "bond_order": 0.55, "charge": -0.98, "hydrogen_bonds_accepted": 0}, {"atoms": "Si2–N1", "group": "NH₃", "length_ang": 1.974, "bond_order": 0.44, "charge": -0.78, "hydrogen_bonds_accepted": 0, "angle_from_the_leaving_atom": 86}, {"atoms": "Si2–N3", "group": "NH₂", "length_ang": 1.729, "bond_order": 0.8, "charge": -1.02, "hydrogen_bonds_accepted": 1, "angle_from_the_leaving_atom": 112}, {"atoms": "Si2–N4", "group": "NH₂", "length_ang": 1.727, "bond_order": 0.81, "charge": -1.0, "hydrogen_bonds_accepted": 1, "angle_from_the_leaving_atom": 116}, {"atoms": "Si2–F10", "group": "F", "length_ang": 1.703, "bond_order": 0.5, "charge": -0.65, "hydrogen_bonds_accepted": 0, "angle_from_the_leaving_atom": 89}]}, {"point": "saddle 3", "what": "Between the two ends of its descents, H23 moves from N1 to O8.", "unstable_mode_per_cm": "654i", "that_mode_mostly_changes": ["N1–H23", "O8–H23"], "free_energy_at_25_C_kJ_per_mol": {"ωB97M-V": 8.1, "PBE0-D3(BJ)": 3.0, "r²SCAN-D4": -12.2, "LC-ωPBE-D3(BJ)": 9.8, "ωB97M-V in C-PCM": 15.1}, "energy_without_thermal_terms_by_ωB97M-V_kJ_per_mol": -83.9, "centre": "Si2", "centre's_charge": 1.78, "centre's_neighbours": [{"atoms": "Si2–N5", "group": "NH₂(Si), which leaves", "length_ang": 2.079, "bond_order": 0.38, "charge": -0.98, "hydrogen_bonds_accepted": 0}, {"atoms": "Si2–N1", "group": "NH₂", "length_ang": 1.801, "bond_order": 0.64, "charge": -0.93, "hydrogen_bonds_accepted": 1, "angle_from_the_leaving_atom": 86}, {"atoms": "Si2–N3", "group": "NH₂", "length_ang": 1.722, "bond_order": 0.82, "charge": -1.03, "hydrogen_bonds_accepted": 0, "angle_from_the_leaving_atom": 88}, {"atoms": "Si2–N4", "group": "NH₂", "length_ang": 1.739, "bond_order": 0.77, "charge": -1.01, "hydrogen_bonds_accepted": 1, "angle_from_the_leaving_atom": 88}, {"atoms": "Si2–F10", "group": "F", "length_ang": 1.712, "bond_order": 0.49, "charge": -0.66, "hydrogen_bonds_accepted": 0, "angle_from_the_leaving_atom": 178}], "other_changing_bonds": [{"atoms": "N1–H23", "length_ang": 1.38, "bond_order": 0.35}, {"atoms": "O8–H23", "length_ang": 1.146, "bond_order": 0.49}]}, {"point": "intermediate 3", "what": "an adduct", "molecules": "Si₂H₁₁N₄O₃F + F⁻ + 3 H₂O", "free_energy_at_25_C_kJ_per_mol": {"ωB97M-V": 4.6, "PBE0-D3(BJ)": 2.4, "r²SCAN-D4": -8.6, "LC-ωPBE-D3(BJ)": 8.7, "ωB97M-V in C-PCM": 2.8}, "energy_without_thermal_terms_by_ωB97M-V_kJ_per_mol": -90.9, "centre": "Si2", "centre's_charge": 1.77, "centre's_neighbours": [{"atoms": "Si2–N5", "group": "NH₂(Si), which leaves", "length_ang": 2.083, "bond_order": 0.36, "charge": -0.98, "hydrogen_bonds_accepted": 0}, {"atoms": "Si2–N1", "group": "NH₂", "length_ang": 1.78, "bond_order": 0.69, "charge": -1.0, "hydrogen_bonds_accepted": 1, "angle_from_the_leaving_atom": 87}, {"atoms": "Si2–N3", "group": "NH₂", "length_ang": 1.725, "bond_order": 0.81, "charge": -1.05, "hydrogen_bonds_accepted": 0, "angle_from_the_leaving_atom": 87}, {"atoms": "Si2–N4", "group": "NH₂", "length_ang": 1.742, "bond_order": 0.76, "charge": -1.02, "hydrogen_bonds_accepted": 1, "angle_from_the_leaving_atom": 88}, {"atoms": "Si2–F10", "group": "F", "length_ang": 1.717, "bond_order": 0.49, "charge": -0.66, "hydrogen_bonds_accepted": 0, "angle_from_the_leaving_atom": 179}]}, {"point": "saddle 4", "what": "Between the two ends of its descents, Si2–N5 breaks.", "unstable_mode_per_cm": "112i", "that_mode_mostly_changes": ["Si2–N5"], "free_energy_at_25_C_kJ_per_mol": {"ωB97M-V": 7.6, "PBE0-D3(BJ)": 8.6, "r²SCAN-D4": -2.6, "LC-ωPBE-D3(BJ)": 16.1, "ωB97M-V in C-PCM": 6.5}, "energy_without_thermal_terms_by_ωB97M-V_kJ_per_mol": -82.8, "centre": "Si2", "centre's_charge": 1.81, "centre's_neighbours": [{"atoms": "Si2–N5", "group": "NH₂(Si), which leaves", "length_ang": 2.501, "bond_order": 0.18, "charge": -1.01, "hydrogen_bonds_accepted": 0}, {"atoms": "Si2–N1", "group": "NH₂", "length_ang": 1.757, "bond_order": 0.72, "charge": -1.01, "hydrogen_bonds_accepted": 1, "angle_from_the_leaving_atom": 84}, {"atoms": "Si2–N3", "group": "NH₂", "length_ang": 1.709, "bond_order": 0.84, "charge": -1.05, "hydrogen_bonds_accepted": 0, "angle_from_the_leaving_atom": 80}, {"atoms": "Si2–N4", "group": "NH₂", "length_ang": 1.726, "bond_order": 0.78, "charge": -1.02, "hydrogen_bonds_accepted": 1, "angle_from_the_leaving_atom": 82}, {"atoms": "Si2–F10", "group": "F", "length_ang": 1.673, "bond_order": 0.54, "charge": -0.63, "hydrogen_bonds_accepted": 0, "angle_from_the_leaving_atom": 175}]}, {"point": "the products' complex", "molecules": "SiH₇N₃F₂ + SiH₄NO₃⁻ + 3 H₂O", "free_energy_at_25_C_kJ_per_mol": {"ωB97M-V": -48.2, "PBE0-D3(BJ)": -43.5, "r²SCAN-D4": -61.0, "LC-ωPBE-D3(BJ)": -39.8, "ωB97M-V in C-PCM": -45.7}, "energy_without_thermal_terms_by_ωB97M-V_kJ_per_mol": -139.4, "centre": "Si2", "centre's_charge": 1.86, "centre's_neighbours": [{"atoms": "Si2–N5", "group": "NH₂(Si), which leaves", "length_ang": 4.613, "bond_order": 0, "charge": -1.06, "hydrogen_bonds_accepted": 0}, {"atoms": "Si2–N1", "group": "NH₂", "length_ang": 1.747, "bond_order": 0.73, "charge": -1.02, "hydrogen_bonds_accepted": 1}, {"atoms": "Si2–N3", "group": "NH₂", "length_ang": 1.709, "bond_order": 0.83, "charge": -1.05, "hydrogen_bonds_accepted": 0}, {"atoms": "Si2–N4", "group": "NH₃", "length_ang": 1.966, "bond_order": 0.43, "charge": -0.78, "hydrogen_bonds_accepted": 0}, {"atoms": "Si2–F10", "group": "F", "length_ang": 1.706, "bond_order": 0.5, "charge": -0.66, "hydrogen_bonds_accepted": 0}, {"atoms": "Si2–F11", "group": "F", "length_ang": 1.659, "bond_order": 0.56, "charge": -0.62, "hydrogen_bonds_accepted": 0}]}], "other_minima": [{"point": "intermediate 4", "what": "an adduct", "molecules": "Si₂H₁₁N₄O₃F + F⁻ + 3 H₂O", "free_energy_at_25_C_kJ_per_mol": {"ωB97M-V": -15.4, "PBE0-D3(BJ)": -15.9, "r²SCAN-D4": -30.2, "LC-ωPBE-D3(BJ)": -13.8, "ωB97M-V in C-PCM": -4.2}, "energy_without_thermal_terms_by_ωB97M-V_kJ_per_mol": -111.6, "centre": "Si2", "centre's_charge": 1.78, "centre's_neighbours": [{"atoms": "Si2–N5", "group": "NH(Si), which leaves", "length_ang": 1.717, "bond_order": 0.8, "charge": -1.2, "hydrogen_bonds_accepted": 0}, {"atoms": "Si2–N1", "group": "NH₃", "length_ang": 1.993, "bond_order": 0.43, "charge": -0.78, "hydrogen_bonds_accepted": 0, "angle_from_the_leaving_atom": 90}, {"atoms": "Si2–N3", "group": "NH₂", "length_ang": 1.706, "bond_order": 0.86, "charge": -1.03, "hydrogen_bonds_accepted": 0, "angle_from_the_leaving_atom": 130}, {"atoms": "Si2–N4", "group": "NH₃", "length_ang": 1.873, "bond_order": 0.52, "charge": -0.8, "hydrogen_bonds_accepted": 0, "angle_from_the_leaving_atom": 114}, {"atoms": "Si2–F10", "group": "F", "length_ang": 1.711, "bond_order": 0.48, "charge": -0.64, "hydrogen_bonds_accepted": 0, "angle_from_the_leaving_atom": 93}]}], "net_reaction": {"about": "That bond's reaction with the neutral reagent, between separate molecules in the continuum with no explicit water, each at 1 mol/L but for water, which is pure. Against eight measured equilibria, ωB97M-V's net reactions are 28 kJ/mol (109%) too favourable for the four in which HF replaces a borate's OH, and 6 (47%) off on average for the rest. Against the NBS tables (Wagman et al., J. Phys. Chem. Ref. Data 11, Suppl. 2, 1982), ωB97M-V in SMD hydrates a lone HF 14 kJ/mol (43%) too weakly, and a water 4 kJ/mol (16%) too strongly, which by itself makes the side with HF too high.", "smiles": "F + N[Si](N)(N)N[Si](O)(O)O >> N[Si](N)(N)F + N[Si](O)(O)O", "free_energy_at_25_C_kJ_per_mol": {"ωB97M-V": -85.6, "PBE0-D3(BJ)": -76.2, "r²SCAN-D4": -85.2, "LC-ωPBE-D3(BJ)": -79.8, "CCSD(T)": -83.1, "ωB97M-V in C-PCM": -86.9}, "energy_without_thermal_terms_by_ωB97M-V_kJ_per_mol": -63.8}, "other_saddles_or_held_points": {"about": "These are the structures' own B3LYP-D4 energies, with no thermal terms, above the reactants' complex. None is on the paths above.", "list": [{"between": ["an adduct", "an adduct"], "is_a_saddle": true, "energy_kJ_per_mol": 3.4, "changing_bonds_ang": ["N–H 1.29", "O–H 1.22"]}, {"between": ["an adduct", "an adduct"], "is_a_saddle": true, "energy_kJ_per_mol": 11.7, "changing_bonds_ang": ["N–H 1.38", "O–H 1.15"]}, {"between": ["an adduct", "an adduct"], "is_a_saddle": true, "energy_kJ_per_mol": 13.6, "changing_bonds_ang": ["N–H 1.41", "O–H 1.13"]}, {"between": ["an adduct", "an adduct"], "is_a_saddle": true, "energy_kJ_per_mol": 16.2, "changing_bonds_ang": ["N–H 1.25", "O–H 1.28"]}, {"between": ["intermediate 4", "intermediate 1"], "is_a_saddle": true, "energy_kJ_per_mol": 18.4, "changing_bonds_ang": ["N–H 1.25", "O–H 1.27"]}, {"between": ["the products' complex", "an adduct"], "is_a_saddle": true, "energy_kJ_per_mol": 24.4, "changing_bonds_ang": ["Si–N 2.75", "O–H 1.02"]}, {"between": ["the products' complex", "an adduct"], "is_a_saddle": true, "energy_kJ_per_mol": 29.5, "changing_bonds_ang": ["Si–N 2.61"]}, {"between": ["intermediate 4", "an adduct"], "is_a_saddle": true, "energy_kJ_per_mol": 48.2, "changing_bonds_ang": ["Si–F 2.55"]}]}, "starts_in_the_search": 10284, "series": ["Si(NH₂)₃ bound to N, in which what changes is the group that leaves", "Si(NH₂)₃–NHSi(OH)₃ with each etchant"], "structures_ang": {"the separate cluster": ["N 1.763 0.544 -0.023", "Si 0.599 -0.499 -0.801", "N 1.104 -2.065 -0.318", "N 0.440 -0.569 -2.503", "N -0.921 0.136 -0.244", "Si -1.335 0.807 1.272", "O -2.406 -0.082 2.153", "O -2.198 2.204 1.144", "O 0.063 1.005 2.107", "H 2.720 0.196 0.034", "H 1.791 1.512 -0.347", "H 1.429 -2.224 0.634", "H 0.610 -2.883 -0.667", "H 1.165 -1.007 -3.067", "H -0.014 0.184 -3.014", "H -1.711 -0.051 -0.864", "H -2.151 -0.990 2.373", "H -1.815 2.913 0.607", "H 0.865 0.871 1.525"], "the reactants' complex": ["N 2.748 -1.073 0.215", "Si 1.349 -0.611 -0.624", "N 1.344 -0.903 -2.310", "N 1.180 1.216 -0.551", "N -0.051 -1.243 0.114", "Si -0.527 -1.313 1.770", "O -0.880 -2.839 2.261", "O -1.946 -0.519 1.992", "O 0.691 -0.705 2.670", "F -1.420 1.840 -1.101", "F 1.090 1.724 2.089", "O -1.484 2.086 1.555", "O -0.967 0.572 -3.416", "O -3.221 -0.095 -0.655", "H 3.668 -0.839 -0.153", "H 2.750 -1.090 1.233", "H 1.323 -1.877 -2.613", "H 2.027 -0.398 -2.877", "H 1.262 1.528 0.453", "H 1.879 1.729 -1.099", "H -0.826 -1.370 -0.541", "H -0.271 -3.549 2.008", "H -1.870 0.474 1.893", "H 0.904 0.273 2.514", "H -2.986 -0.389 0.243", "H -0.522 2.069 1.796", "H -1.491 2.071 0.565", "H -1.191 1.089 -2.606", "H -0.223 0.004 -3.118", "H -2.563 0.619 -0.842", "H 0.223 1.520 -0.863"], "saddle 1": ["N 1.285 -2.133 -0.148", "Si -0.055 -1.133 -0.688", "N -0.652 -1.842 -2.103", "N -1.148 -1.442 0.768", "N 0.619 0.442 -0.641", "Si 1.908 1.102 0.287", "O 3.131 1.693 -0.653", "O 2.439 -0.110 1.270", "O 1.479 2.417 1.140", "F -2.010 0.166 -1.092", "F -0.572 2.115 2.579", "O -2.524 2.004 0.773", "O 0.078 -0.339 3.078", "O -1.749 1.503 -3.306", "H 2.002 -2.310 -0.855", "H 1.047 -3.032 0.273", "H -1.408 -1.450 -2.653", "H -0.145 -2.591 -2.565", "H -1.334 -2.439 0.923", "H -0.739 -1.060 1.658", "H 0.050 1.140 -1.120", "H 3.522 1.085 -1.297", "H 2.151 -1.002 0.908", "H 0.657 2.334 1.726", "H -1.847 0.984 -2.461", "H -1.779 2.011 1.423", "H -2.288 1.329 0.092", "H 0.997 -0.353 2.753", "H -0.203 0.613 2.955", "H -0.866 1.275 -3.630", "H -2.048 -0.976 0.606"], "intermediate 1": ["N -1.012 0.502 -0.086", "Si 0.807 1.244 0.303", "N 0.004 2.617 1.053", "N 1.107 1.221 -1.425", "N 1.240 -0.154 1.259", "Si 0.752 -1.771 1.470", "O -0.874 -1.891 1.653", "O 1.237 -2.778 0.263", "O 1.502 -2.266 2.857", "F 2.354 1.965 0.589", "F -1.402 -1.466 -2.080", "O -2.207 -3.103 -0.320", "O -0.693 4.357 -1.038", "O 1.180 -1.546 -2.116", "H -1.632 1.253 -0.404", "H -1.068 -0.234 -0.819", "H -0.892 2.463 1.512", "H 0.593 3.175 1.670", "H 0.322 1.355 -2.060", "H 1.888 1.790 -1.745", "H 2.177 -0.016 1.640", "H -1.393 -2.383 0.957", "H -1.444 0.097 0.750", "H 1.473 -3.211 3.070", "H 0.184 -1.581 -2.196", "H -3.168 -3.009 -0.239", "H -1.934 -2.470 -1.060", "H -0.447 3.754 -0.281", "H -1.254 5.038 -0.638", "H 1.270 -2.364 -0.647", "H 1.331 -0.590 -1.891"], "saddle 2": ["N -1.151 1.376 -0.149", "Si 0.780 1.795 0.123", "N 0.372 2.551 1.643", "N 0.812 2.489 -1.451", "N 1.073 0.025 0.301", "Si 0.377 -0.827 1.701", "O 1.010 -0.093 3.058", "O -1.206 -0.798 1.627", "O 1.065 -2.331 1.750", "F 2.452 2.155 0.350", "F -1.651 -0.618 -2.412", "O -2.384 -2.229 -0.230", "O -0.008 -3.632 -0.482", "O 0.569 -1.183 -1.894", "H -1.756 2.199 -0.089", "H -1.343 0.925 -1.052", "H 1.043 3.208 2.034", "H -0.576 2.862 1.843", "H -0.003 2.630 -2.039", "H 1.630 2.982 -1.796", "H 2.088 -0.111 0.334", "H 0.880 0.875 2.984", "H -1.446 0.687 0.573", "H 0.742 -2.922 1.028", "H -0.573 -0.887 -2.210", "H -1.960 -1.670 0.499", "H -2.277 -1.684 -1.034", "H 0.394 -3.013 -1.121", "H -0.924 -3.267 -0.389", "H 0.782 -0.649 -0.941", "H 1.188 -0.845 -2.560"], "intermediate 2": ["N -1.354 1.366 -0.028", "Si 0.577 1.703 0.208", "N 0.253 2.405 1.755", "N 0.635 2.396 -1.373", "N 0.766 -0.147 0.307", "Si 0.098 -0.972 1.826", "O 0.845 -0.182 3.068", "O -1.467 -0.848 1.741", "O 0.784 -2.456 1.845", "F 2.260 1.861 0.415", "F -0.256 -1.691 -1.768", "O 0.418 -3.814 -0.460", "O -2.621 -1.838 -0.514", "O 0.751 0.201 -3.323", "H -1.921 2.213 0.076", "H -1.581 0.975 -0.948", "H 0.976 2.988 2.172", "H -0.671 2.745 2.010", "H -0.197 2.816 -1.784", "H 1.462 2.937 -1.620", "H 1.768 -0.356 0.240", "H 0.679 0.784 3.005", "H -1.674 0.667 0.674", "H 0.646 -3.030 1.043", "H 0.371 -0.544 -2.795", "H 1.259 -4.154 -0.800", "H 0.191 -3.033 -1.042", "H -2.272 -1.511 0.356", "H -1.818 -1.799 -1.084", "H 0.340 -0.638 -0.515", "H 0.753 0.954 -2.689"], "saddle 3": ["N -1.332 1.448 -0.084", "Si 0.384 1.950 0.133", "N 0.886 2.270 1.749", "N 1.386 1.842 -1.284", "N 0.777 -0.063 0.475", "Si -0.123 -0.892 1.787", "O 0.464 -0.429 3.250", "O -1.653 -0.456 1.522", "O 0.178 -2.488 1.775", "F 0.016 3.597 -0.157", "F -0.178 -1.604 -1.778", "O 0.444 -3.755 -0.551", "O -2.629 -1.862 -0.779", "O -0.232 0.553 -3.295", "H -1.974 2.241 -0.037", "H -1.486 1.008 -0.997", "H 1.010 3.242 2.023", "H 0.232 0.465 3.544", "H 1.720 2.728 -1.661", "H 2.130 1.149 -1.330", "H 1.790 -0.172 0.594", "H 1.547 1.674 2.238", "H -1.636 0.454 0.825", "H 0.273 -2.990 0.916", "H -0.259 -0.304 -2.801", "H 1.370 -3.982 -0.722", "H 0.252 -2.953 -1.123", "H -2.467 -1.447 0.092", "H -1.750 -1.776 -1.223", "H 0.550 -0.562 -0.410", "H 0.311 1.114 -2.691"], "intermediate 3": ["N 2.597 -1.666 0.601", "Si 1.574 -1.384 -0.827", "N 2.129 -0.283 -2.033", "N -0.042 -2.037 -0.813", "N 0.829 0.277 0.185", "Si 0.057 0.084 1.785", "O -1.384 -0.641 1.539", "O 1.051 -0.883 2.627", "O -0.101 1.532 2.508", "F 2.180 -2.742 -1.687", "F -1.749 2.940 1.184", "O -1.109 2.162 -1.222", "O -1.626 -0.321 -2.490", "O -3.458 1.002 1.145", "H 3.303 -0.939 0.739", "H 3.100 -2.554 0.561", "H 1.799 0.672 -2.124", "H 2.471 -0.647 -2.918", "H -0.685 -1.819 -0.053", "H -0.131 -3.016 -1.075", "H 0.183 0.781 -0.444", "H -2.198 -0.080 1.397", "H 1.705 -1.342 1.986", "H -0.746 2.162 2.048", "H 1.628 0.913 0.282", "H -0.540 2.823 -1.641", "H -1.348 2.533 -0.328", "H -1.063 -0.952 -1.976", "H -1.475 0.543 -2.055", "H -2.901 1.832 1.184", "H -4.047 1.048 1.913"], "saddle 4": ["N 2.533 -1.837 0.581", "Si 1.664 -1.604 -0.927", "N 2.321 -0.435 -1.985", "N -0.014 -2.004 -0.876", "N 0.835 0.482 0.175", "Si 0.126 0.263 1.753", "O -1.243 -0.617 1.541", "O 1.223 -0.589 2.607", "O -0.192 1.658 2.540", "F 2.162 -2.946 -1.793", "F -1.956 2.917 1.195", "O -1.393 2.328 -1.287", "O -1.517 -0.196 -2.548", "O -3.489 0.841 1.253", "H 3.453 -1.389 0.586", "H 2.684 -2.825 0.797", "H 2.025 0.534 -2.018", "H 2.680 -0.750 -2.884", "H -0.580 -1.709 -0.079", "H -0.241 -2.966 -1.129", "H 0.199 0.923 -0.496", "H -2.111 -0.139 1.446", "H 1.782 -1.140 1.963", "H -0.877 2.234 2.075", "H 1.679 1.059 0.204", "H -0.690 2.924 -1.582", "H -1.586 2.590 -0.344", "H -0.970 -0.822 -2.013", "H -1.468 0.658 -2.068", "H -3.000 1.714 1.263", "H -4.042 0.844 2.048"], "the products' complex": ["N -0.173 1.975 -1.355", "Si -0.405 0.642 -2.461", "N 0.456 -0.835 -2.464", "N -1.668 -0.145 -1.176", "N 2.480 -1.360 0.530", "Si 1.299 -0.362 1.285", "O 1.818 -0.311 2.871", "O 1.374 1.245 0.835", "O -0.170 -0.950 1.071", "F 0.653 1.330 -3.609", "F -1.687 0.798 -3.503", "O -0.399 -3.212 -0.281", "O -2.078 0.295 2.387", "O -0.463 2.591 2.542", "H -1.357 -0.227 1.911", "H 0.270 2.805 -1.746", "H 0.876 1.483 0.000", "H 1.328 -0.938 -2.973", "H -2.430 0.490 -0.922", "H -2.112 -0.989 -1.548", "H 3.457 -1.075 0.576", "H 1.468 0.413 3.411", "H -1.170 -0.419 -0.297", "H -0.952 2.262 -0.765", "H -2.196 -0.150 3.238", "H 0.391 -3.739 -0.098", "H -0.285 -2.380 0.271", "H -1.107 1.847 2.563", "H 0.250 2.246 1.963", "H 2.269 -1.709 -0.402", "H 0.263 -1.622 -1.851"], "intermediate 4": ["N -0.451 0.619 2.390", "Si -1.628 0.566 0.781", "N -2.993 0.490 1.802", "N -0.984 2.284 0.404", "N -0.661 -0.694 0.130", "Si -0.288 -1.083 -1.522", "O -1.664 -1.592 -2.324", "O 0.822 -2.224 -1.575", "O 0.140 0.315 -2.313", "F -2.592 0.683 -0.627", "F 1.365 2.032 -0.791", "O 2.279 0.676 1.268", "O 2.559 -2.218 -3.545", "O 2.594 -1.963 0.343", "H -0.651 1.386 3.040", "H -0.536 -0.244 2.936", "H -3.932 0.416 1.425", "H -2.964 0.364 2.809", "H -0.894 2.897 1.220", "H -0.026 2.239 -0.060", "H 0.000 -1.134 0.767", "H -2.410 -0.983 -2.213", "H -1.603 2.767 -0.255", "H 0.548 0.691 2.113", "H 1.880 -2.195 -2.798", "H 2.390 -0.252 0.959", "H 1.983 1.179 0.464", "H 2.358 -2.606 1.028", "H 2.788 -1.290 -3.695", "H 0.663 0.967 -1.770", "H 1.908 -2.094 -0.391"]}, "run_times": ["search by a learned potential (OrbMol-v2) plus a model of solvation (31 atoms): 747 s on 32 vCPUs (AMD EPYC).", "convergence of saddles, with the descents to their ends, by B3LYP-D4 in C-PCM water, in PySCF, 12 runs (31 atoms): 368 to 948 s each on 16 vCPUs (AMD EPYC, Intel Xeon).", "relaxation of the lowest candidates by B3LYP-D4 in C-PCM water, in PySCF, 6 runs (31 atoms): 461 to 939 s each on 16 vCPUs (AMD EPYC, Intel Xeon).", "vibrations by B3LYP-D4 in C-PCM water, in PySCF, 10 runs (31 atoms): 719 to 1,119 s each on 32 vCPUs (AMD EPYC, Intel Xeon).", "def2-TZVPD single points in PySCF, in four functionals in SMD water, and in ωB97M-V also in C-PCM and a vacuum, 11 runs (31 atoms): 573 to 926 s each on 8 vCPUs (AMD EPYC, Intel Xeon).", "search by a learned potential (OrbMol-v2) plus a model of solvation, 3 runs (11 to 19 atoms): 122 to 333 s each on 16 vCPUs (AMD EPYC, Intel Xeon).", "relaxation of the lowest candidates by B3LYP-D4 in C-PCM water, in PySCF (19 atoms): 229 s on 8 vCPUs (Intel Xeon).", "vibrations by B3LYP-D4 in C-PCM water, in PySCF (19 atoms): 311 s on 16 vCPUs (AMD EPYC).", "relaxation of the lowest candidates by B3LYP-D4 in C-PCM water, in PySCF, 4 runs (2 to 12 atoms): 12 to 105 s each on 4 vCPUs (AMD EPYC).", "vibrations by B3LYP-D4 in C-PCM water, in PySCF, 4 runs (2 to 12 atoms): 7 to 189 s each on 4 vCPUs (AMD EPYC).", "search by a learned potential (OrbMol-v2) plus a model of solvation, 2 runs (2 to 10 atoms): 11 to 237 s each on 4 vCPUs (AMD EPYC).", "def2-TZVPD single points in PySCF, in four functionals in SMD water, and in ωB97M-V also in C-PCM and a vacuum, 5 runs (2 to 19 atoms): 11 to 401 s each on 4 vCPUs (AMD EPYC, Intel Xeon)."]}